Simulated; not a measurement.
{"formula": "K2Pm2ZrS6", "space_group": "C2/m", "property": "orbital make-up of the electronic states", "method": {"name": "r²SCAN+rVV10, with Löwdin's projections of the states", "program": "our DFT code", "known_error": "In our tests on 61 crystals, our DFT code and VASP agreed within 0.05 eV on a centre and 1 point on a share nine times in ten, but another choice of orbitals often changes a share by 10 to 60% of itself, and typically moves a centre by 0.1 eV, or by 0.3 for an early metal's d and 0.7 for a metal's p."}, "notes": ["Our DFT code projects the states on free atoms' orbitals, made orthogonal by Löwdin's method, and our own script averages over energy, so counts and shares are approximate.", "A shell's centre is the mean energy of the middle 80% of its filled states, over all its element's atoms, and its marks are the means around their 10% and 90% points. Its count includes its share of the bonds, so a formally empty shell has one too.", "Energies are from the valence-band top, and states are counted down to −17 eV. A shell may have gaps between its marks, so its centre is a mean and needn't be a level. Weight in a distant band can pull a mark far out, and the centre too.", "The shares of the highest filled and the lowest empty state are means over any states that are degenerate with them. Those within 0.3 eV can differ, since a flatter band nearby can outweigh that state.", "The rest of the states lies in shells that aren't named, such as most elements' outer s, or in no orbital, as between the atoms. Most metals' empty p shells aren't projected on, so their neighbours' counts and shares take in part of that weight.", "The d shell of Pm is wide enough to take in part of the neighbours' states, so its weight in the filled states can be too high.", "The remaining notes are on the crystal's structure and ground state.", "Pm is calculated as trivalent, with its 4f electrons held in the core, so their moment and levels are left out. Its PAW file is pslibrary's, regenerated with an added f projector that was set by agreement with VASP.", "The gap in r²SCAN+rVV10 is usually too narrow, but the 4f levels that are left out, above all Pr's and Tb's, can really lie inside a wide gap, and make the real one narrower still."], "values": {"filled_shells": {"K 3p": {"electrons_per_atom": 6.0, "centre_eV": -12.76, "lower_mark_eV": -12.9, "upper_mark_eV": -12.4}, "Pm 5d": {"electrons_per_atom": 1.8, "centre_eV": null, "lower_mark_eV": null, "upper_mark_eV": -1.0}, "Zr 4d": {"electrons_per_atom": 2.5, "centre_eV": null, "lower_mark_eV": null, "upper_mark_eV": -1.6}, "S 3p": {"electrons_per_atom": 4.8, "centre_eV": -1.54, "lower_mark_eV": -2.7, "upper_mark_eV": -0.4}}, "shares_within_0.3_eV_of_the_valence_band_top_percent": {"S 3p": 95, "Pm 5d": 2, "the rest": 3}, "shares_within_0.3_eV_of_the_conduction_band_bottom_percent": {"Zr 4d": 40, "Pm 5d": 35, "S 3p": 14, "the rest": 10}, "shares_of_the_highest_filled_state_percent": {"S 3p": 98, "Pm 5d": 1, "the rest": 2}, "shares_of_the_lowest_empty_state_percent": {"Pm 5d": 38, "Zr 4d": 37, "S 3p": 13, "the rest": 12}}, "structure": {"cell": {"a": 6.953, "b": 11.9, "c": 7.742, "beta": 107.79}, "sites": [["K", "4g", 0, 0.1712, 0], ["Pm", "4h", 0, 0.334, 0.5], ["Zr", "2c", 0, 0, 0.5], ["S", "4i", 0.2386, 0, 0.3006], ["S", "8j", 0.2237, 0.1557, 0.7007]], "relaxed_in": "r²SCAN+rVV10", "starting_structure": "a calculated one from the Alexandria database"}, "ground_state": {"method": "r²SCAN+rVV10", "program": "our DFT code", "energy_above_hull_meV_per_atom": 28, "magnetic_order_without_4f_moments": "none"}, "notes_on_the_results": {"notes": ["Part of Pm 5d lies far down, among the s bands, which pull its lower mark down to −11.1 eV, and can pull its centre too, which comes out at −2.85 eV, so neither is given as a value.", "Part of Zr 4d lies far down, among the s bands, which pull its lower mark down to −8.8 eV, and can pull its centre too, which comes out at −2.67 eV, so neither is given as a value.", "The highest energy at which K 3p holds most of the states is −12.61 eV, and the next band begins 0.60 eV above that."]}, "run_times": {"this_property": ["Our DFT code, r²SCAN+rVV10 single point with density of states (11 atoms, 100 k-points, 800-point k-mesh for the density of states): 49 s on 16 vCPUs (Intel Xeon)."]}}